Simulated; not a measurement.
{"film": "amorphous In–Ga–Zn oxide (In:Ga:Zn = 3:1:2)", "defect": "one added H", "method": "Plane-wave PAW DFT in VASP 6.6.1, with the potentials In_d, Ga_d_GW, Zn, O and H, at 450 eV, in a periodic amorphous cell of about 72 metal atoms, made self-consistent at the one k-point (¼, ¼, ¼). Each run begins with a rough one in PBEsol, which in a charged cell gives a BRMIX warning, as it starts from neutral atoms. Every run is a single point at a structure that r²SCAN relaxed in our DFT code, in a cell that a learned potential had quenched. A defect's structure is a minimum from a search about one site. It needn't be the lowest there, nor its charge the stable one. The cell has one defect for about 100 O, and a uniform background cancels any charge. Its O are matched to the perfect film's by the least movement, which also names any vacant site, and a distance from the defect is from the nearest of that site and its H. r²SCAN and LAK are meta-GGAs, and HSE06 is a screened hybrid. A quadrupole coupling, as NMR sees it, is C_Q = eQV_zz/h, where V_zz is the largest principal value in size of the electric field gradient at the nucleus, with the atoms at rest and no spin. η is that tensor's asymmetry, from 0 to 1, and near 1 the sign of C_Q means little. Q is 2.85783 for ²H, −25.58 for ¹⁷O, 772 for ¹¹⁵In, 107 for ⁷¹Ga and 122 for ⁶⁷Zn, in mb (Pyykkö, Mol. Phys. 116, 1328, 2018), the last good to 8%. The cores are frozen, so their polarisation is left out. The atoms described are any H, any hydroxyl's O, the nearest metal to any H on metal and, where electrons are trapped, the nearby metal or pair of metals whose spheres gain most s electrons in r²SCAN. Beside an H, those must also match the metals that hold the electrons in our DFT code. If that leaves no O or no metal, the most changed one is added, which is that within 4 Å whose 1s level the defect moves most, up or down. In, Ga and Zn count as bonded to O within 2.65, 2.35 and 2.5 Å, and to H within 2.45, 2.2 and 2.25, and H to O within 1.3.", "film's_making": "The film is modelled by 7 cubic, periodic and stoichiometric cells of 168 atoms, with no surface and no hydrogen of their own. A learned potential cooled each from a melt, at 10 K/ps from 1,900 to 700 K, at no pressure. 1 more of this film's cells was dropped for beginning to crystallise. r²SCAN relaxed the cells to zero pressure, though a cube keeps a shear stress of about 1 GPa, and aged them: it put a vacancy (neutral, and +2) or a proton at each O, or a hydride beside each metal atom, relaxed, undid that and relaxed again, and kept any form that was over 0.04 eV lower with no O–O or metal–metal bond. A wider search can still find lower ones. A sputtered or ALD film isn't made so, and its structure may differ.", "known_errors": "Against PySCF's r²SCAN with all electrons in 11 small molecules, the gradients at In, Ga and Zn were on average 10 to 12% too small with the usual potentials, and 2 to 4% with semicore ones, which free the next s and p shells. With either they were about 4% too small at O, and 3% too large at H. In four cells of amorphous InGaZnO₄, semicore potentials raised In's by 10%, Ga's by 9% and Zn's by 4%. No value here is corrected for that. In five defects' cells with the usual potentials, a cutoff of 600 eV or four k-points moved an element's in r²SCAN by under 1% on average. No larger cell was tried, and no second code has repeated a film.", "lab_check": "Against seven measured couplings of Zn, Ga and O in crystalline oxides and hydroxides, r²SCAN's median miss was 20%, which misses our bar of 15%, LAK's 20% and HSE06's 18%. r²SCAN's were 20 to 26% too small at three Ga, 43% at the one Zn, and up to 17% too large at three O. With semicore potentials, which we tried afterwards, its median miss was 18%. We found none at In or H, or in a film.", "series": "Quadrupole couplings: added H atoms in amorphous In–Ga–Zn oxide (In:Ga:Zn = 3:1:2)", "cell": {"name": "cell 3, site 78", "atoms_with_no_defect": "In36 Ga12 Zn24 O96", "side_Å": 13.04, "film's_density_g/cm³": 6.19}, "charge": "−1", "hydrogen_is": "a hydroxyl", "atoms_within_4_Å_of_the_defect_or_described_below,_by_their_numbers_in_this_cell,_xyz_in_Å": "H 168: 0.00 0.00 0.00; O 91: 0.82 -0.48 -0.22; O 142: -1.75 0.63 0.41; Zn 66: -1.99 -1.06 -0.59; Zn 65: 2.24 0.98 -0.39; In 32: -0.31 2.16 1.49; In 7: 0.44 -2.21 1.39; In 10: 0.56 -0.13 -2.82; O 95: -1.14 -1.36 -2.30; O 88: -0.68 -0.95 2.73; O 78: 1.45 1.22 2.31; O 83: -0.72 1.66 -2.48; O 164: -1.17 -2.84 -0.08; O 128: 1.35 2.76 0.06; O 143: 2.14 1.12 -2.32; Zn 63: -2.60 0.36 2.18; In 34: -2.57 2.03 -1.09; O 116: -1.27 3.35 -0.07; In 35: 0.14 -3.19 -1.76; In 4: 0.40 3.24 -1.68; O 72: 1.62 -2.06 -2.78; Zn 53: 0.65 0.03 3.84; O 131: 3.78 0.82 0.80", "about_this_form": ["In r²SCAN this form's highest filled level lies over the conduction edge or within 0.3 eV of it, so in a larger cell the band may take its electrons.", "Its H is bonded as at charge +1, and metals nearby trap the two further electrons. Except in Ga-rich films with no In, such forms nearly always lie over their site's form at +1 in HSE06, even with the Fermi level at the conduction edge."], "nuclei": [{"nucleus": "²H of atom 168", "is": "a hydroxyl's H", "neighbours_(and_how_many_O_each_metal_has)": "nearest O at 0.977 and 1.90 Å; its O has Zn at 2.05 Å (4 O), In at 2.39 Å (4 O), In at 2.64 Å (6 O)", "C_Q_MHz": {"r²SCAN": 0.258, "LAK": 0.258, "HSE06": 0.26}, "η": {"r²SCAN": 0.06, "LAK": 0.06, "HSE06": 0.06}}, {"nucleus": "¹⁷O of atom 91", "is": "a hydroxyl's O", "neighbours_(and_how_many_O_each_metal_has)": "Zn at 2.05 Å (4 O), In at 2.39 Å (4 O), In at 2.64 Å (6 O); H at 0.977 Å", "from_the_defect_Å": 0.98, "in_the_perfect_film": "Zn at 1.96 Å (4 O), In at 2.07 Å (5 O), In at 2.34 Å (6 O)", "moved_from_there_Å": 0.13, "in_the_perfect_film_in_r²SCAN": {"C_Q_MHz": -4.73, "η": 0.9}, "C_Q_MHz": {"r²SCAN": -5.57, "LAK": -5.99, "HSE06": -5.62}, "η": {"r²SCAN": 0.73, "LAK": 0.63, "HSE06": 0.74}}, {"nucleus": "¹¹⁵In of atom 7", "is": "a metal with a share of the trapped electrons", "neighbours": "O at 2.15, 2.27, 2.36 and 2.39 Å; nearest metal Zn at 2.91 Å", "from_the_defect_Å": 2.65, "in_the_perfect_film": "O at 2.07, 2.10, 2.12, 2.16 and 2.28 Å; nearest metal Zn at 3.02 Å", "moved_from_there_Å": 0.49, "s_electrons_gained_in_r²SCAN": 0.17, "in_the_perfect_film_in_r²SCAN": {"C_Q_MHz": -154, "η": 0.41}, "C_Q_MHz": {"r²SCAN": -201, "LAK": -217, "HSE06": -223}, "η": {"r²SCAN": 0.43, "LAK": 0.42, "HSE06": 0.41}}], "other_atoms_within_4_Å": {"columns": "the atom (and its neighbours), its distance from the defect in Å, C_Q in MHz in the perfect film in r²SCAN, the same here in r²SCAN, LAK and HSE06, and η here in r²SCAN", "rows": ["O 142 (In2Zn2) 1.90 2.54 -2.16 -2.05 -2.24 0.78", "Zn 66 (4 O) 2.33 -21.0 17.0 17.4 17.3 0.76", "Zn 65 (4 O) 2.48 16.3 -18.5 -18.8 -19.3 0.13", "In 32 (6 O) 2.64 149 133 132 142 0.18", "In 10 (6 O) 2.88 -240 -284 -282 -301 0.92", "O 95 (In2Zn2) 2.90 -1.83 -2.06 -2.02 -2.11 0.06", "O 88 (In2Zn2) 2.97 2.82 -2.45 -2.37 2.56 0.97", "O 78 (InGa2Zn) 2.99 -2.77 -3.56 -3.40 -3.70 0.90", "O 83 (In3Zn) 3.07 -2.10 -2.23 -2.10 -2.39 0.67", "O 164 (In3Zn) 3.07 4.07 4.21 4.10 4.35 0.61", "O 128 (In3Zn) 3.07 2.24 2.16 2.01 2.29 0.84", "O 143 (In2Zn, was In3Zn) 3.35 3.04 4.08 3.77 4.31 0.44", "Zn 63 (5 O) 3.41 -21.2 -22.6 -23.0 -23.5 0.46", "In 34 (6 O) 3.45 -168 -193 -192 -200 0.56", "O 116 (In4) 3.58 3.00 2.83 2.73 2.93 0.09", "In 35 (5 O) 3.65 148 159 155 169 0.59", "In 4 (5 O, was 6 O) 3.68 233 193 192 203 0.26", "O 72 (In2Ga) 3.82 5.23 5.21 4.82 5.46 0.93", "Zn 53 (5 O, was 4 O) 3.89 34.0 -11.5 -11.6 -11.9 0.53", "O 131 (GaZn3) 3.95 0.74 1.02 1.08 0.99 0.76"]}, "run_times": ["r²SCAN ground state, with core levels and field gradients, in VASP, 2 runs (168 to 169 atoms): 530 to 741 s each on 16 vCPUs (AMD EPYC, Intel Xeon).", "LAK ground state, with core levels and field gradients, in VASP (169 atoms): 622 s on 16 vCPUs (Intel Xeon).", "HSE06 ground state, with core levels and field gradients, in VASP (169 atoms): 4,204 s on 16 vCPUs (AMD EPYC)."]}